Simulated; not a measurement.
{"formula": "PdZnInGa", "space_group": "Cm", "property": "orbital make-up of the electronic states", "method": {"name": "r²SCAN, with Löwdin's projections of the states", "program": "our DFT code", "known_error": "In our tests on 61 crystals, our DFT code and VASP agreed within 0.05 eV on a centre and 1 point on a share nine times in ten, but another choice of orbitals often changes a share by 10 to 60% of itself, and typically moves a centre by 0.1 eV, or by 0.3 for an early metal's d and 0.7 for a metal's p."}, "notes": ["Our DFT code projects the states on free atoms' orbitals, made orthogonal by Löwdin's method, and our own script averages over energy, so counts and shares are approximate.", "A shell's centre is the mean energy of the middle 80% of its filled states, over all its element's atoms, and its marks are the means around their 10% and 90% points. Its count includes its share of the bonds, so a formally empty shell has one too.", "In our tests against measurement (in arXiv:1505.05245 and arXiv:2007.11150), r²SCAN put the d states of Zn and Cd 1.6 to 3.2 eV too high.", "Energies are from the Fermi level, and states are counted down to −12 eV, or −17 for Zn 3d, In 5s, In 5p, Ga 4s and Ga 4p. A shell may have gaps between its marks, so its centre is a mean and needn't be a level. Weight in a distant band can pull a mark far out, and the centre too.", "Densities of states are of both spins, and are converged to about 5%, except beside narrow peaks and in dips. Those at the Fermi level are averaged over about 0.1 eV, so beside a steep edge they take in its tail.", "The rest of the states lies in shells that aren't named, such as most elements' outer s, or in no orbital, as between the atoms. Most metals' empty p shells aren't projected on, so their neighbours' counts and shares take in part of that weight.", "These states are calculated without spin–orbit coupling, which would split In 5p."], "structure": {"cell": {"a": 8.61, "b": 3.385, "c": 6.102, "beta": 127.11}, "sites": [["Pd", "2a", 0, 0, 0], ["Zn", "2a", 0.3671, 0, 0.19], ["In", "2a", 0.7513, 0, 0.4499], ["Ga", "2a", 0.6148, 0, 0.7866]], "relaxed_in": "r²SCAN", "starting_structure": "a calculated one from the Alexandria database"}, "values": {"filled_shells": {"Pd 4d": {"electrons_per_atom": 9.4, "centre_eV": -3.6, "lower_mark_eV": -5.2, "upper_mark_eV": -2.2}, "Zn 3d": {"electrons_per_atom": 10.0, "centre_eV": -7.78, "lower_mark_eV": -8.1, "upper_mark_eV": -7.3}, "In 5s": {"electrons_per_atom": 1.2, "centre_eV": -6.05, "lower_mark_eV": -9.3, "upper_mark_eV": -1.4}, "In 5p": {"electrons_per_atom": 2.2, "centre_eV": -3.87, "lower_mark_eV": -8.3, "upper_mark_eV": -0.8}, "Ga 4s": {"electrons_per_atom": 1.3, "centre_eV": -6.35, "lower_mark_eV": -9.4, "upper_mark_eV": -1.6}, "Ga 4p": {"electrons_per_atom": 2.3, "centre_eV": -3.58, "lower_mark_eV": -7.9, "upper_mark_eV": -0.6}}, "states_at_the_fermi_level_per_eV_per_atom": 0.25, "mean_states_per_eV_per_atom_in_ranges_from_the_fermi_level": {"−1.5 to 0 eV": 0.32, "−0.3 to 0 eV": 0.27, "0 to 0.3 eV": 0.25, "0 to 1.5 eV": 0.3}, "shares_at_the_fermi_level_percent": {"Ga 4p": 32, "In 5p": 22, "Pd 4d": 13, "In 5s": 8, "Ga 4s": 6, "Zn 3d": 1, "the rest": 17}, "states_at_the_fermi_level_per_eV_per_atom_of_its_element": {"Pd 4d": 0.13, "Zn 3d": 0.007, "In 5s": 0.079, "In 5p": 0.22, "Ga 4s": 0.064, "Ga 4p": 0.32}}, "ground_state": {"method": "r²SCAN", "program": "our DFT code", "energy_above_hull_meV_per_atom": 96, "magnetic_order": "none"}, "notes_on_the_results": {"notes": ["Within 1.5 eV of the Fermi level the density of states, per eV and atom and averaged over about 0.1 eV, is highest (0.39) at the lower end of that range. Within 1.5 eV of the Fermi level it is lowest (0.25) at +0.50 eV.", "The remaining notes are on the crystal's structure and ground state.", "The crystal's relaxation began in space group P1 with 4 atoms in the primitive cell, and ended within 0.03 Å of the higher symmetry of space group Cm."]}, "run_times": {"this_property": ["Our DFT code, r²SCAN single point with density of states (4 atoms, 672 k-points, 4,620-point k-mesh for the density of states): 58 s on 16 vCPUs (Intel Xeon)."]}}